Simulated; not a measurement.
{"formula": "LaY3In4", "space_group": "Pmma", "property": "electric field gradients and quadrupole couplings", "method": {"name": "r²SCAN", "program": "dft", "known_error": "In our tests on 74 crystals, none a known magnet or with a U, 83 quadrupole couplings lay typically 10% from the measured ones, but small ones can be far off, and in four salts with nearly degenerate d orbitals Fe's Mössbauer splittings were mostly 1.6 to 3 times too large."}, "notes": ["The gradients are for atoms at rest. Vzz is the tensor's principal value of largest size. A coupling is the size of eQVzz/h, for the isotope's tabulated quadrupole moment Q (Stone, IAEA, INDC(NDS)-0833, 2021). A site's number counts its element's sites in the structure's order.", "Spin–orbit coupling is left out, which can move the gradients at and beside In. In our tests it moved some heavy elements' by next to nothing, and Bi's in Bi₂Se₃ by over half.", "The gradients are those of the magnetic state, whose order, uneven filling of the orbitals or slight distortion can give a site a gradient or an asymmetry that the structure's symmetry forbids. Where it makes a site's atoms differ, the largest is given. An NQR line leaves out the hyperfine field of that order, which would split it."], "caution": "Some of these results are doubtful; see the notes after them.", "values": {"sites": {"La": {"Vzz_1e21_V_per_m2": 4.81, "asymmetry": 0.12, "isotope": "139La", "quadrupole_coupling_size_MHz": 23.9, "highest_NQR_line_MHz": 5.12}, "Y1": {"Vzz_1e21_V_per_m2": -0.51, "asymmetry": 0.32}, "Y2": {"Vzz_1e21_V_per_m2": -1.97, "asymmetry": 0.28}, "Y3": {"Vzz_1e21_V_per_m2": -0.49, "asymmetry": 0.95}, "In1": {"Vzz_1e21_V_per_m2": -12.3, "asymmetry": 0.42, "Vzz_axis": "at 49° to its shortest bond (to Y)", "isotope": "115In", "quadrupole_coupling_size_MHz": 229, "highest_NQR_line_MHz": 37.6}, "In2": {"Vzz_1e21_V_per_m2": 4.49, "asymmetry": 0.31, "Vzz_axis": "towards a neighbouring In", "isotope": "115In", "quadrupole_coupling_size_MHz": 83.9, "highest_NQR_line_MHz": 13.9}}}, "structure": {"cell": {"a": 10.853, "b": 7.249, "c": 5.586}, "sites": [["La", "2a", 0, 0, 0], ["Y", "2b", 0, 0.5, 0], ["Y", "2e", 0.25, 0, 0.4234], ["Y", "2f", 0.25, 0.5, 0.4096], ["In", "4h", 0, 0.264, 0.5], ["In", "4k", 0.25, 0.2635, 0.9025]], "relaxed_in": "r²SCAN", "starting_structure": "a calculated one from the Alexandria database"}, "ground_state": {"method": "r²SCAN", "program": "dft", "energy_above_hull_meV_per_atom": 30, "magnetic_order": "ferromagnetic", "kind_of_order_is_decided_in_this_method": false}, "notes_on_the_results": {"notes": ["By Löwdin's projections, In1's p orbital along the axis of Vzz holds 0.90 electrons, and the two across it 0.71 each on average; In2's p orbital along the axis of Vzz holds 0.73 electrons, and the two across it 0.79 each on average. These counts move charge from anions to cations, so they compare only between sites with like neighbours, and to about 0.03 electron. In our tests an imbalance of under 0.2 electron followed the gradient poorly.", "At La, Y1, Y2 and Y3, a coarser mesh of k-points may change the gradient by up to a quarter, or by 0.04 × 10²¹ V/m² where it is small.", "Where the asymmetry is near 1, Vzz's sign and axis say little.", "The remaining notes are on the crystal's structure and ground state.", "The magnetic order is undecided, since the lowest states are too close to rank with confidence. DFT often gives a metal weak moments that the real one lacks, so this one's may not be real."]}, "run_times": {"this_property": ["r²SCAN single point with electric field gradients, 2 runs (16 atoms, spin-polarised): 73 s (210 k-points) and 2.1 min (448 k-points) on 16 vCPUs (AMD EPYC).", "r²SCAN single point (16 atoms, 210 k-points, spin-polarised): 93 s on 16 vCPUs (AMD EPYC).", "Together these used 78 vCPU-minutes."]}}